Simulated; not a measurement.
{"formula": "Ag3Cl3F2", "space_group": "Cm", "property": "spin–orbit splittings at the band edges", "method": {"name": "r²SCAN with spin–orbit coupling", "program": "dft", "known_error": "In our tests on 11 semiconductors with no atom heavier than tellurium, r²SCAN's split-off energies were typically 5% under the measured ones (in Carrier and Wei, arXiv:cond-mat/0403409), while its gaps are usually too narrow, and its spin splittings have had only one test against measurement (Sakano et al., arXiv:1205.3005)."}, "notes": ["The bands, and so the gap, were made self-consistent with spin–orbit coupling, with no atom moved.", "Coordinates of k are in the reciprocal axes of the conventional cell."], "caution": "Some of these results are doubtful; see the notes after them.", "structure": {"cell": {"a": 12.318, "b": 4.943, "c": 11.898, "beta": 90.88}, "sites": [["Ag", "2a", 0, 0, 0], ["Ag", "2a", 0.0236, 0, 0.4015], ["Ag", "2a", 0.0529, 0, 0.713], ["Ag", "2a", 0.6628, 0, 0.2206], ["Ag", "2a", 0.703, 0, 0.9006], ["Ag", "2a", 0.7331, 0, 0.5176], ["Cl", "2a", 0.0728, 0, 0.1964], ["Cl", "2a", 0.2036, 0, 0.5057], ["Cl", "2a", 0.6401, 0, 0.703], ["Cl", "2a", 0.8032, 0, 0.0765], ["Cl", "2a", 0.8374, 0, 0.3384], ["Cl", "2a", 0.8818, 0, 0.8228], ["F", "2a", 0.139, 0, 0.879], ["F", "2a", 0.5602, 0, 0.9938], ["F", "2a", 0.5771, 0, 0.3765], ["F", "2a", 0.9511, 0, 0.5641]], "relaxed_in": "r²SCAN", "starting_structure": "a calculated one from the Alexandria database"}, "values": {"r²SCAN_gap_without_the_coupling_eV": 0.08, "r²SCAN_gap_with_the_coupling_eV": 0.06, "valence_top_at": "near k = (0.36, 0.41, 0.46)", "conduction_bottom_at": "near k = (0.54, 0, 0.46)", "valence_spin_splitting_meV": 14, "valence_spin_splitting_coefficient_α_eV_Å": 0.06, "conduction_spin_splitting_meV": 19}, "ground_state": {"method": "r²SCAN", "program": "dft", "energy_above_hull_meV_per_atom": 53, "magnetic_order": "none"}, "notes_on_the_results": {"notes": ["r²SCAN's gap with the coupling, 0.06 eV, is well under HSE06's with spin–orbit coupling, 0.22, which can make the spin splittings many times too large.", "Without the coupling, neither edge is a threefold level that lies clear of the other bands, so no split-off energy is given.", "Spins at the valence edge: the band's two branches lie 14 meV apart. The edge lies 0.140 Å⁻¹ from the zone-boundary point k = (0.5, 0.5, −0.5), where time reversal makes them meet, and 8.7 meV higher than the band there. Near that point they part by 2αk, with a linear coefficient α of 0.06 eV Å roughly across [3 −2 1] and next to nothing along it. The spins point towards the point or away from it, in a radial pattern, one way where k lies roughly along [1 1 −1] and the other way where it lies across that. Their component along any one axis makes up at most 55% of their squared length, with each direction of k weighted by its splitting squared. Rashba's pattern makes up 13% of the spins' squared length, with the same weights.", "Spins at the conduction edge: the band's two branches lie 19 meV apart, with their spins along [0 1 0]. The edge is a valley away from the k-points at which time reversal makes them meet, so it has no linear coefficient. Of such points the band comes nearest to the edge at the zone-boundary point k = (1, 0, −0.5), 11 meV higher, near which its branches part by 2αk, with α of 0.05 eV Å roughly along [3 0 −1], under 0.05 along [0 1 0], and next to nothing at right angles to both.", "The remaining notes are on the crystal's structure and ground state.", "In r²SCAN, a gap as narrow as this crystal's is often half the real one, or less."]}, "run_times": {"this_property": ["r²SCAN+SOC single point with band energies (16 atoms, 80 k-points, with a search for the band edges over many further k-points): 3.3 min on 16 vCPUs (Intel Xeon)."]}}